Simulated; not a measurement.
{"formula": "AgTi2(PO4)3", "space_group": "R-3c", "property": "lattice thermal conductivity", "of": {"temperature_K": 600}, "method": {"name": "the phonons' Boltzmann equation with three-phonon, four-phonon and isotope scattering, and wave-like tunnelling between branches, on forces from r²SCAN", "program": "The DFT code, phono3py 4.13 and FourPhonon 1.3, with our own scripts for the force constants", "known_error": "In our tests near 300 K, some in PBEsol, crystals that were too anharmonic for this method or had imaginary modes came out at 0.3 to 4 times the measured value."}, "notes": ["The crystal is taken as perfectly ordered, and any mixing of its elements on one kind of site, as in a solid solution, would usually lower the conductivity, and greatly if their masses differ widely.", "Wavevectors q are in the reciprocal axes of the conventional cell.", "The remaining notes are on the crystal's structure and ground state.", "r²SCAN puts Cu's and Ag's filled d levels too high, so such a compound's gap is typically 0.8 to 1.5 eV too narrow, and can close."], "caution": "Some of these results are doubtful; see the notes after them.", "structure": {"cell": {"a": 8.536, "c": 22.074}, "sites": [["Ag", "6b", 0, 0, 0], ["Ti", "12c", 0, 0, 0.1455], ["P", "18e", 0.2859, 0, 0.25], ["O", "36f", 0.0269, 0.1981, 0.1935], ["O", "36f", 0.0285, 0.1935, 0.9098]], "relaxed_in": "r²SCAN", "starting_structure": "a calculated one from the Materials Cloud three-dimensional crystals database, as copied in the data set Massive Atomic Diversity"}, "values": {"conductivity_W_per_m_K": null}, "ground_state": {"method": "r²SCAN", "program": "dft", "energy_above_hull_meV_per_atom": 0, "magnetic_order": "none"}, "notes_on_the_results": {"notes": ["The conductivity isn't settled, since at 600 K the calculated widths of its phonons are on average 20.1% of their frequencies, counting none as over 100%, and we trust this perturbation theory only up to 8%. Without four-phonon scattering, whose calculated rates are unsure once they are so high, the mean width would be 10.5%. The fitted force constants give no imaginary phonon.", "The solution itself came to 1.37 W/(m K), as a mean over directions. That and the figures below may be far off, and count as no values. In our tests, crystals that were too anharmonic mostly came out at 0.4 to 0.9 times their measured conductivities, but CuI at 4 times. The force constants were fitted to the forces in 40 randomly displaced supercells, with Born charges found by perturbation theory with r²SCAN.", "By direction, the solution came to 1.38 W/(m K) in the plane of a and b, and 1.35 along c.", "The heat capacity is 2.78 MJ/(m³ K). In displacements as large as classical thermal motion's, the cubic forces are 19% of the harmonic ones. The strongest bonds set that figure, which says little of a loosely held atom. Over all the modes, most of which carry little heat, the phonons' widths are on average 20.1% of their frequencies, and would be 10.5% without four-phonon scattering. Four-phonon collisions make 35% of the scattering of those that carry the heat.", "Half of the heat is carried by phonons below 226 cm⁻¹, and nine tenths below 547, in a spectrum that reaches 1236 and whose widest gap runs from 670 to 983. Half is carried by free paths of over 0.37 nm, in modes that hold 8.3% of the heat capacity. Half is carried by phonons that are faster than 2.1 km/s, and half by those that live longer than 0.19 ps. These medians follow whichever modes still carry the heat, so more scattering can raise them.", "By frequency, in steps of 100 cm⁻¹ from zero, the shares of the heat are 21, 21, 24, 12, 9, 6 and 1%, with 5% above 700. By branch, counted from the lowest at each wavevector, the first 6 carry 1, 1, 0, 0, 4 and 2%, and the other 102 together 92%.", "These are the 8 modes with the largest shares of the heat on this mesh of 225 wavevectors, each with its number of equivalent wavevectors, its frequency, speed and lifetime, and their joint share: branch 5 at q = (1/5, 0, 0), ×6, 36 cm⁻¹, 3.1 km/s, 0.78 ps, 1.6%; branch 10 at q = (1/5, 0, 0), ×6, 80 cm⁻¹, 7.5 km/s, 0.11 ps, 1.2%; branch 5 at q = (1/5, 0, 1/3), ×6, 44 cm⁻¹, 3.6 km/s, 0.42 ps, 0.9%; branch 18 at q = (1/5, 1/5, 0), ×6, 135 cm⁻¹, 6.6 km/s, 0.16 ps, 0.9%; branch 10 at q = (0, 1/5, 1/3), ×6, 89 cm⁻¹, 6.4 km/s, 0.13 ps, 0.9%; branch 18 at q = (1/5, 1/5, 1/3), ×12, 140 cm⁻¹, 4.9 km/s, 0.14 ps, 0.9%; branch 33 at q = (2/5, 1/5, 1/3), ×12, 239 cm⁻¹, 3.7 km/s, 0.28 ps, 0.8%; branch 34 at q = (1/5, 2/5, 1/3), ×12, 250 cm⁻¹, 3.8 km/s, 0.26 ps, 0.8%. The modes nearest Γ also stand for the longer waves that the mesh misses, so their shares, and those of the lowest frequencies, depend on the mesh. The four-phonon rates are sampled at random, so the lifetime and share of a mode that is scattered mostly that way can be far off.", "It would be 13% higher without four-phonon scattering, the same with one isotope of each element, and the same by relaxation times. Tunnelling between modes gives 83% of it, or 1.1 W/(m K), which is left out of the shares of the heat above. In grains of 100 nm, whose walls scatter every phonon, it is 1.37 W/(m K), or 100% as much. Of the heat in those grains, tunnelling aside, half is carried below 227 cm⁻¹ and nine tenths below 547, and the lowest three branches carry 1%. With the bulk crystal's tunnelling, the conductivity within such a grain is 1.38 W/(m K) along a, 1.38 along b and 1.35 along c. Tunnelling isn't calculated again for the mean values without four-phonon scattering, with one isotope of each element and in grains, but is held at 1.1 W/(m K).", "By the fitted force constants, the lowest optical mode at Γ is 30 cm⁻¹, moving the atoms mostly perpendicular to c, with 98% of its kinetic energy on Ag; and the lowest mode of the waves that double the cell, at q = (0, 0, 3/2), is 24 cm⁻¹, moving the atoms mostly perpendicular to c, with 97% of its kinetic energy on Ag. Under 40 cm⁻¹ the fit can be off by tens of cm⁻¹, and can hide a weak instability.", "At 600 K its phonons are strongly damped. Heat then also shifts their frequencies, which is left out, and can change the value by a third or more.", "A separate calculation of its harmonic spectrum, by frozen waves, found no imaginary mode at its own wavevectors."]}, "run_times": {"this_property": ["Drawing of randomly displaced supercells: 3 s on 4 vCPUs (Intel Xeon).", "r²SCAN single point, 44 runs: from 12 s (108 atoms, 2 k-points) to 54 s (144 atoms, 2×2×2 k-mesh) on 16 vCPUs (AMD EPYC), summing to 19 min.", "r²SCAN DFPT permittivity and Born charges with their ground state (36 atoms, 50 k-points, further k-points of its own for the field's response): 54 s on 16 vCPUs (AMD EPYC).", "phono3py and FourPhonon, phonon Boltzmann transport with three-phonon scattering and randomly sampled four-phonon processes, after a fit of force constants to given forces (36 atoms, 225 three-phonon q-points): 8.9 min on 16 vCPUs (Intel Xeon).", "Together these used 7.8 vCPU-hours."]}}